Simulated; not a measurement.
{"formula": "Cs2YbBr4", "space_group": "I4/mmm", "property": "relaxed structure and formation energy", "method": {"name": "r²SCAN+rVV10", "program": "our DFT code", "known_error": "On compounds with a large volume per atom in our tests, it missed measured formation enthalpies by 0.06 eV per atom and volumes by 1.7% on average. Its competing phases and elements may have used any of our builds. Put on one zero, their energies agreed within 0.13 meV per atom in nine of ten, but about one magnetic run in fifty ended in another state."}, "notes": ["A learned potential took the relaxation's first steps, and DFT finished it. No distortion of lower symmetry was looked for, except any that an order of spins or orbitals brings, so the crystal may be unstable against one.", "The values with spin–orbit coupling rest on a further run, with no atom moved. All the others leave it out. In our tests on six compounds, our DFT code and VASP differed by 0.01 eV per atom on average in the coupling's effect on the formation energy.", "The hull is built from a list of measured and predicted phases of these elements, in the same method. Most of those were relaxed by a learned potential and then loosely by DFT, which in a few left the potential's cell as it was.", "A label such as Br1 counts that element's sites, in the structure's order.", "The formation energy is relative to bcc Cs, fcc Yb and solid Br₂.", "Our list of phases has no other structure of this formula, so none was compared.", "r²SCAN binds trivalent Yb too weakly, by about 0.6 eV for each Yb atom beyond its usual error, and divalent YbCl₂ by 0.4, in our tests against measurement.", "Its two gaps alone don't show whether spin–orbit coupling has inverted the bands.", "With spin–orbit coupling a gap in r²SCAN+rVV10 is usually too narrow, unless the bands are inverted, so it needn't be nearer the real one than the gap without."], "structure": {"cell": {"a": 5.609, "c": 17.882}, "sites": [["Cs", "4e", 0, 0, 0.3588], ["Yb", "2a", 0, 0, 0], ["Br", "4c", 0, 0.5, 0], ["Br", "4e", 0, 0, 0.1605]], "relaxed_in": "r²SCAN+rVV10", "before_relaxation": {"source": "a calculated one from the Open Quantum Materials Database", "space_group": "I4/mmm", "cell": {"a": 5.666, "c": 18.103}, "sites": [["Cs", "4e", 0, 0, 0.3572], ["Yb", "2a", 0, 0, 0], ["Br", "4c", 0, 0.5, 0], ["Br", "4e", 0, 0, 0.1582]]}}, "values": {"formation_energy_eV_per_atom": -2.139, "energy_above_hull_meV_per_atom": 8, "cohesive_energy_eV_per_atom": 3.53, "band_gap_eV": 0.71, "gap_is_direct": true, "least_direct_gap_eV": 0.71, "density_g_per_cm3": 4.48, "volume_Å3_per_atom": 40.18, "magnetic_order": "none", "formation_energy_with_spin_orbit_eV_per_atom": -2.118, "band_gap_with_spin_orbit_eV": 0.19, "least_direct_gap_with_spin_orbit_eV": 0.19, "dimensions_of_bonding": 3, "is_polar": false, "nearest_neighbours_Å": {"Yb–Br": 2.8, "Cs–Br": 3.55}, "neighbours": {"Cs": "9 Br (1 at 3.55, 4 at 3.77 and 4 at 3.98 Å)", "Yb": "6 Br (4 at 2.80 and 2 at 2.87 Å) [YbBr₆ octahedron]", "Br1": "2 Yb at 2.80 Å (180° apart) and 4 Cs at 3.77 Å", "Br2": "1 Yb at 2.87 Å and 5 Cs (1 at 3.55 and 4 at 3.98 Å)"}, "lowest_mixture_of_other_formulas": [{"formula": "CsYbBr3", "space_group": "Pnma", "share_of_atoms": 0.714, "formation_energy_eV_per_atom": -2.181, "structure_is_by_analogy": true}, {"formula": "CsBr", "space_group": "Pm-3m", "share_of_atoms": 0.286, "formation_energy_eV_per_atom": -2.06, "structure_is_from": "the Materials Project"}], "energy_above_that_mixture_meV_per_atom": 8}, "notes_on_the_results": {"notes": ["Through its 6 Br, Yb shares corners with 4 Yb (Yb–Br–Yb 180°). That count leaves out Cs.", "The relaxed crystal is itself among the listed phases, one built by analogy with a form of Cs₂CaBr₄.", "No moments survive from a start with parallel spins.", "The band gap is direct, at Γ. r²SCAN puts ytterbium's filled 4f states too high, so the real gap may be much wider than r²SCAN's."]}, "run_times": {"relaxation_and_ground_state": ["The learned potential PET-MAD, first guess at the structure, which DFT may not use (7 atoms): 9 s on 4 vCPUs (AMD EPYC).", "Our DFT code, r²SCAN+rVV10 single point, 3 runs (7 atoms): from 11 s (75 k-points) to 22 s (256 k-points) on 4 vCPUs (Intel Xeon), summing to 53 s.", "Our DFT code, r²SCAN+rVV10 relaxation (7 atoms, 75 k-points, 5 steps): 20 s on 4 vCPUs (Intel Xeon).", "Our DFT code, r²SCAN+rVV10 relaxation (7 atoms, 147 k-points, 2 steps): 6 s on 16 vCPUs (Intel Xeon).", "Our DFT code, r²SCAN+rVV10 single point with band energies, 2 runs (7 atoms, 100 k-points): 12 s (bands at 3 k-points) and 22 s (bands at 58 k-points) on 4 vCPUs (Intel Xeon).", "Our DFT code, r²SCAN+rVV10+SOC single point with band energies, 2 runs (7 atoms, 75 k-points): 7 s (bands at 7 k-points) and 14 s (with a search for the band edges over many further k-points) on 16 vCPUs (Intel Xeon).", "Together these used 15 vCPU-minutes."]}}